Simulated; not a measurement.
{"reaction": "[Al(C₆H₄O₂)₂(H₂O)₂]⁻ + C₆H₄O₂²⁻ ⇌ [Al(C₆H₄O₂)₃]³⁻ + 2 H₂O", "what": "Binding of C₆H₄O₂²⁻, to give Al(III) with 3 × catecholate, at a net charge of −3", "ligand": {"name": "catecholate", "as_a_neutral_molecule": "C₆H₆O₂", "SMILES_without_its_movable_protons,_and_with_its_donors_numbered": "[O-:1]c1ccccc1[O-:2]"}, "about": "An equilibrium in water at 25 °C and infinite dilution, of the sort that decides what wet etches, cleans and polishes dissolve and keep in solution. A complex here has one central atom, and is given in its lowest form found, with whatever number of bound waters that has. Ions and ligands are crossed to fill series, so many of these species would really precipitate, polymerise or react further, or form too slowly to be seen, and none of that is considered.", "series": ["Binding of C₆H₄O₂²⁻, to give M(III) with 3 × catecholate, at a net charge of −3", "Binding of L, with a charge of −2, to give Al(III) with 3 × L, at a net charge of −3", "Binding of C₆H₄O₂²⁻, to give Al(III) with n × catecholate, at a net charge of +3 − 2n"], "method": {"solvent": "There are two models of the water, both inside a continuum. The fuller one gives each solute 12 explicit outer waters, beyond any that are bound to its centre. The other has no outer waters. The continuum has no hydrogen bonds, and hydrates small or highly charged ions too weakly, so without outer waters a reaction that neutralises charge is often too favourable by many powers of ten.", "structures": "The learned potential OrbMol-v2, with a cheap continuum and corrections from DFT, searched the number of bound waters, the donors, the protons' places, the shape and the conformation. The lowest forms were then relaxed in B3LYP-D4 by PySCF, in C-PCM water with SMD's radii, with def2-SVP on H to F, def2-TZVP on heavier atoms (less the main groups' f functions), and diffuse functions on N, chalcogens and halogens. They were ranked by their free energy in ωB97M-V, the main method, less 8 kJ/mol for each bound water, which is our estimate of its gain from outer waters. The lowest was given outer waters, as were any close second and any likely form with one or two more bound waters, which may last only among outer ones. The lowest of those was then taken, by that method and the potential's vibrations, or by DFT's own where those were in doubt. It's used in every method. The model with no outer waters uses the form from which that cluster was begun, which needn't be its own lowest. Except under its clusters, a species is described below as it is with no outer waters.", "outer_waters": "The learned potential searched about 250 arrangements of the outer waters on that form, and B3LYP-D4 relaxed the whole of the likeliest cluster in which the solute keeps its protons and ligands. Its vibrations are from one-sided differences of DFT's forces, less the potential's estimate of their anharmonic error. A solute X has the chemical potential of X(H₂O)₁₂, less that of (H₂O)₁₂ at a twelfth of the liquid's concentration. One minimum so stands for the liquid's many arrangements. Bound waters may come off as it relaxes, which leaves more than 12 outer ones, and those further ones are subtracted at water's own chemical potential. The solute's conformation isn't searched again among the waters, so it may keep an inner hydrogen bond that they would really open. A free ligand, or an ion with only water's ligands, usually has the mean of two or three independent searches. Any CCSD(T) value with outer waters is ωB97M-V's, plus what CCSD(T) changes in the reaction without them, in which each proton is for this counted as H₃O⁺ less H₂O. There is none if a species has another form among the waters.", "free_energies": "All methods share the terms for nuclear motion: a rigid rotor with B3LYP-D4's unscaled harmonic vibrations, from differences of its forces, with Grimme's free-rotor entropy for modes under about 100 cm⁻¹. Small imaginary wavenumbers, which waters' nearly free turns often give, count as real. The terms include the spin's multiplicity and the symmetry number, which for a complex and its clusters is that of its donors on the nearest ideal polyhedron, halved if it's chiral and its ligand isn't. A linear complex has the whole molecule's, if that is larger. Other forms, conformers and orbital degeneracy aren't counted. Solutes are at 1 mol/L, and water is the pure liquid.", "energies": "Final energies are single points by PySCF, in the def2-TZVPD basis with density fitting, in SMD's continuum of water at 25 °C, with SMD18's radii for Br and I and at least 2 Å for each metal. Elements past Kr have def2's scalar-relativistic core potentials, and there is no other relativity, no spin–orbit coupling and no counterpoise correction. The second continuum is C-PCM, with 1.2 times the van der Waals radii (1.32 Å for H, and at least 2.4 Å for metals) and no surface tensions. The values in a vacuum are on the same structures. There most ions with two or more negative charges don't bind their last electrons, which only the basis holds in.", "water": "With outer waters, a water molecule's chemical potential is the step from (H₂O)₁₂ to (H₂O)₁₃, by the means of about 16 searches of each. Without them, it's that of one molecule in the continuum, at 55.34 mol/L.", "properties": "Charges, spins and Wiberg's bond orders are of ωB97M-V's orbitals in SMD, in intrinsic atomic orbitals that are built on the free atoms' Hartree–Fock orbitals. The frontier levels are that calculation's too, where the lowest empty one is often a diffuse state, and the dipole is about the centre of mass.", "tests": "Of 464 species that were searched again with twice the starts, 13 came out over 14 kJ/mol lower with outer waters, which is 2.5 powers of ten in a constant, and 13 as much higher. The largest fall was 25 kJ/mol. Of 925 searches of outer waters on ions that had several, 1 ended over 25 kJ/mol above their middle one, or the lower of two. Such a stray is left out, but wouldn't be noticed in a complex with a ligand, which nearly always has only one. In 189 reactions with no outer waters, ωB97M-V/def2-QZVPPD was 2.9 kJ/mol from the main method on average (4.2% of their free energies' mean size). In 189 reactions with no outer waters, ωB97M-V by Psi4 was 0.9 kJ/mol from the main method on average (1.3% of their free energies' mean size).", "runs": "The runs below include those on rival forms, whose warnings needn't apply to the forms that are used."}, "results": [{"model": "with 12 outer waters", "equation": "[Al(C₆H₄O₂)₂(H₂O)₂]⁻ + C₆H₄O₂²⁻ ⇌ [Al(C₆H₄O₂)₃]³⁻ + 2 H₂O", "known_error": "Against 553 binding constants that were measured, or follow from measured constants, ωB97M-V's values with 12 outer waters were 2.5 powers of ten off on average (50% of their mean size), with a mean error of +1.8. The other methods' average misses were: PBE0-D3(BJ) 3.3, r²SCAN-D4 2.9, CCSD(T) 2.5 (on 131). Between like-charged cases that differ only in the ion or the ligand, the 2741 changes were off by 67% of their measured mean size, and 92% of the 1754 of a power of ten or more had the right sign. Within one oxidation state, the 2708 changes were off by 67% of their measured mean size, and 92% of the 1736 of a power of ten or more had the right sign. The check of ωB97M-V, whose marks were 2 powers of ten, 50% and 85%, was missed. For the 172 with a ligand that we class, like this one, as binding by two donors, the mean error was +2.3, with a standard deviation of 1.8. For the 3 with this case's charges, the mean error was +1.6. For the 10 with this ion, the mean error was +3.8, with a standard deviation of 4.7. For the 9 with this ligand, the mean error was +2.7, with a standard deviation of 2.2.", "scatter": "Independent searches of one solute's outer waters scatter by about 6 kJ/mol, which here is a standard deviation of about 1.5 in the value.", "log₁₀ K of binding": {"ωB97M-V": 12.7, "PBE0-D3(BJ)": 10.9, "r²SCAN-D4": 9.5}, "agreement": "The 3 methods agree in sign, and span 3.2, or 25% of ωB97M-V's value. They share the structures and the model of the water, whose errors aren't in that spread."}, {"model": "with no outer waters", "equation": "[Al(C₆H₄O₂)₂(H₂O)₂]⁻ + C₆H₄O₂²⁻ ⇌ [Al(C₆H₄O₂)₃]³⁻ + 2 H₂O", "known_error": "Against 553 binding constants that were measured, or follow from measured constants, ωB97M-V's values with no outer waters were 9.3 powers of ten off on average (185% of their mean size), with a mean error of +9.3. The other methods' average misses were: PBE0-D3(BJ) 10.0, r²SCAN-D4 10.1, LC-ωPBE-D3(BJ) 10.4, CCSD(T) 9.1 (on 188). Between like-charged cases that differ only in the ion or the ligand, the 2741 changes were off by 121% of their measured mean size, and 93% of the 1754 of a power of ten or more had the right sign. Within one oxidation state, the 2708 changes were off by 120% of their measured mean size, and 93% of the 1736 of a power of ten or more had the right sign. The check of ωB97M-V, whose marks were 2 powers of ten, 50% and 85%, was missed. For the 172 with a ligand that we class, like this one, as binding by two donors, the mean error was +9.8, with a standard deviation of 4.6. For the 3 with this case's charges, the mean error was +9.1. For the 10 with this ion, the mean error was +20.4, with a standard deviation of 11.9. For the 9 with this ligand, the mean error was +15.7, with a standard deviation of 6.3.", "log₁₀ K of binding": {"ωB97M-V": 21.3, "PBE0-D3(BJ)": 20.6, "r²SCAN-D4": 20.8, "LC-ωPBE-D3(BJ)": 21.5}, "agreement": "The 4 methods agree in sign, and span 0.9, or 4% of ωB97M-V's value. They share the structures and the model of the water, whose errors aren't in that spread.", "in_another_continuum": {"ωB97M-V in C-PCM": 24.7}}], "free_energy's_parts_kJ_per_mol": {"ωB97M-V energy in a vacuum": 181.2, "ωB97M-V SMD solvation": -296.1, "B3LYP-D4 nuclear motion, with spin and symmetry": -6.6, "total with no outer waters": -121.4, "ωB97M-V change to the model with outer waters": 49.2, "total with 12 outer waters": -72.2}, "species": [{"species": "[Al(C₆H₄O₂)₂(H₂O)₂]⁻", "spin": "singlet", "coordination_number": 6, "shape": "octahedral", "opposite_each_other": ["H₂O and H₂O", "phenolic O of C₆H₄O₂ and phenolic O of C₆H₄O₂", "phenolic O of C₆H₄O₂ and phenolic O of C₆H₄O₂"], "bonds_to_the_centre": [{"donor": "phenolic O of C₆H₄O₂", "B3LYP-D4_lengths_Å": [1.859, 1.859, 1.859, 1.859], "ωB97M-V_bond_orders": [0.45, 0.45, 0.45, 0.45]}, {"donor": "H₂O", "B3LYP-D4_lengths_Å": [2.067, 2.069], "ωB97M-V_bond_orders": [0.29, 0.29]}], "ωB97M-V_charges_e": {"Al": 1.42, "C₆H₄O₂, on average": -1.39, "H₂O, on average": 0.18}, "most_positive_proton": {"on": "O", "ωB97M-V_charge_e": 0.435, "B3LYP-D4_bond_length_Å": 0.971}, "ωB97M-V_levels_eV": {"highest filled": -7.29, "lowest empty": 0.642}, "ωB97M-V_dipole_D": 2.34, "ωB97M-V_SMD_solvation_energy_kJ_per_mol": -291.7, "B3LYP-D4_zero_point_energy_kJ_per_mol": 590.8, "symmetry_number": 4, "searched": {"relaxations by the learned potential": 528, "constitutions ranked by DFT": 44, "forms that DFT began to relax": 9}, "other_forms": [{"form": "[Al(C₆H₄O₂)₂(H₂O)]⁻", "spin": "singlet", "shape": "trigonal bipyramidal", "donors": {"phenolic O of C₆H₄O₂": 4, "H₂O": 1}, "free_energy_above_it_with_no_outer_waters_kJ_per_mol": {"ωB97M-V": -0.4, "PBE0-D3(BJ)": -4.5, "r²SCAN-D4": 2.8, "LC-ωPBE-D3(BJ)": -4.5}}, {"form": "[Al(C₆H₄O₂)(C₆H₅O₂)(OH)]⁻", "spin": "singlet", "shape": "tetrahedral", "donors": {"phenolic O of C₆H₄O₂": 2, "phenolic O of C₆H₅O₂": 1, "OH": 1}, "the_ligands'_movable_protons_are_on": {"phenolic O": 1}, "free_energy_above_it_with_no_outer_waters_kJ_per_mol": {"ωB97M-V": 11.7, "PBE0-D3(BJ)": 6.8, "r²SCAN-D4": 19.4, "LC-ωPBE-D3(BJ)": 6.1}}], "its_clusters_with_outer_waters": [{"hydrogen_bonds_given_to_the_outer_waters": 4, "hydrogen_bonds_taken_from_them": 6, "ωB97M-V_charge_on_them_e": -0.16, "B3LYP-D4_bonds_to_the_centre_Å": {"phenolic O of C₆H₄O₂": [1.873, 1.876, 1.886, 1.894], "H₂O": [1.959, 2.018]}, "ωB97M-V_chemical_potential_less_that_with_no_outer_waters_kJ_per_mol": -51.8}]}, {"species": "C₆H₄O₂²⁻", "spin": "singlet", "ωB97M-V_most_negative_donor's_charge_e": -0.92, "ωB97M-V_levels_eV": {"highest filled": -6.271, "lowest empty": 1.374}, "ωB97M-V_dipole_D": 12.17, "ωB97M-V_SMD_solvation_energy_kJ_per_mol": -926.7, "B3LYP-D4_zero_point_energy_kJ_per_mol": 218.0, "symmetry_number": 2, "searched": {"relaxations by the learned potential": 132, "constitutions ranked by DFT": 1, "forms that DFT began to relax": 3}, "its_clusters_with_outer_waters": [{"hydrogen_bonds_given_to_the_outer_waters": 0, "hydrogen_bonds_taken_from_them": 6, "ωB97M-V_charge_on_them_e": -0.68, "ωB97M-V_chemical_potential_less_that_with_no_outer_waters_kJ_per_mol": -67.7}, {"hydrogen_bonds_given_to_the_outer_waters": 0, "hydrogen_bonds_taken_from_them": 6, "ωB97M-V_charge_on_them_e": -0.68, "ωB97M-V_chemical_potential_less_that_with_no_outer_waters_kJ_per_mol": -67.4}, {"hydrogen_bonds_given_to_the_outer_waters": 0, "hydrogen_bonds_taken_from_them": 6, "ωB97M-V_charge_on_them_e": -0.65, "ωB97M-V_chemical_potential_less_that_with_no_outer_waters_kJ_per_mol": -65.4}]}, {"species": "[Al(C₆H₄O₂)₃]³⁻", "spin": "singlet", "coordination_number": 6, "shape": "octahedral", "bonds_to_the_centre": [{"donor": "phenolic O of C₆H₄O₂", "B3LYP-D4_lengths_Å": [1.922, 1.922, 1.922, 1.922, 1.922, 1.922], "ωB97M-V_bond_orders": [0.41, 0.41, 0.41, 0.41, 0.41, 0.41]}], "ωB97M-V_charges_e": {"Al": 1.34, "C₆H₄O₂, on average": -1.45}, "ωB97M-V_levels_eV": {"highest filled": -6.917, "lowest empty": 0.933}, "ωB97M-V_dipole_D": 0.06, "ωB97M-V_SMD_solvation_energy_kJ_per_mol": -1452.8, "B3LYP-D4_zero_point_energy_kJ_per_mol": 685.9, "symmetry_number": 3.0, "searched": {"relaxations by the learned potential": 308, "constitutions ranked by DFT": 23, "forms that DFT began to relax": 5}, "B3LYP-D4_harmonic_wavenumbers_cm⁻¹": "20 21 40 81 85 95 181 194 194 199 215 215 245 246 276 317 340 341 384 437 438 469 473 473 512 512 531 544 544 556 587 589 589 618 618 628 629 629 630 747 748 749 763 764 765 810 810 817 861 861 862 875 876 883 926 927 928 968 969 970 1036 1037 1037 1102 1102 1103 1140 1141 1141 1234 1234 1240 1280 1280 1294 1294 1297 1299 1376 1376 1377 1473 1474 1474 1519 1519 1527 1615 1616 1616 1620 1620 1621 3153 3153 3153 3159 3159 3159 3168 3168 3168 3181 3181 3181", "B3LYP-D4_atoms_Å": "Al 0.000 0.000 0.000; O -0.168 -0.259 1.897; C -0.125 0.893 2.571; C -0.233 1.014 3.960; C -0.175 2.282 4.571; C -0.011 3.428 3.792; C 0.097 3.323 2.391; C 0.041 2.070 1.770; O 0.134 1.863 0.454; H -0.362 0.110 4.564; H -0.259 2.362 5.659; H 0.033 4.414 4.265; H 0.224 4.217 1.773; O 0.353 0.397 -1.848; C 1.647 0.271 -2.154; C 2.196 0.493 -3.422; C 3.579 0.327 -3.637; C 4.411 -0.061 -2.585; C 3.872 -0.289 -1.304; C 2.500 -0.129 -1.075; O 1.892 -0.321 0.098; H 1.537 0.795 -4.242; H 3.996 0.504 -4.633; H 5.484 -0.189 -2.751; H 4.517 -0.594 -0.474; O -1.890 0.187 -0.297; C -2.481 -0.985 -0.546; C -3.848 -1.158 -0.792; C -4.369 -2.442 -1.045; C -3.523 -3.553 -1.050; C -2.145 -3.395 -0.803; C -1.614 -2.126 -0.550; O -0.326 -1.870 -0.304; H -4.504 -0.282 -0.785; H -5.439 -2.563 -1.236; H -3.926 -4.551 -1.247; H -1.476 -4.261 -0.803", "its_clusters_with_outer_waters": [{"hydrogen_bonds_given_to_the_outer_waters": 0, "hydrogen_bonds_taken_from_them": 9, "ωB97M-V_charge_on_them_e": -0.72, "B3LYP-D4_bonds_to_the_centre_Å": {"phenolic O of C₆H₄O₂": [1.906, 1.908, 1.914, 1.927, 1.929, 1.929]}, "ωB97M-V_chemical_potential_less_that_with_no_outer_waters_kJ_per_mol": -87.4}], "the_first_cluster's_B3LYP-D4_atoms_Å": "Al 0.000 0.000 0.000; O -0.115 -0.130 1.921; C -0.132 1.084 2.508; C -0.309 1.301 3.875; C -0.271 2.612 4.385; C -0.066 3.694 3.526; C 0.091 3.485 2.144; C 0.049 2.186 1.627; O 0.182 1.870 0.333; H -0.472 0.447 4.537; H -0.404 2.778 5.457; H -0.032 4.712 3.923; H 0.239 4.327 1.463; O 0.251 0.258 -1.880; C 1.533 0.130 -2.252; C 2.001 0.275 -3.562; C 3.373 0.137 -3.836; C 4.273 -0.146 -2.806; C 3.811 -0.302 -1.487; C 2.449 -0.170 -1.207; O 1.902 -0.309 0.020; H 1.290 0.494 -4.362; H 3.732 0.253 -4.863; H 5.340 -0.250 -3.020; H 4.507 -0.526 -0.675; O -1.884 0.193 -0.217; C -2.488 -0.962 -0.517; C -3.847 -1.101 -0.820; C -4.373 -2.371 -1.117; C -3.548 -3.498 -1.109; C -2.181 -3.370 -0.802; C -1.652 -2.113 -0.506; O -0.359 -1.886 -0.184; H -4.488 -0.215 -0.820; H -5.436 -2.471 -1.353; H -3.960 -4.483 -1.341; H -1.526 -4.245 -0.788; O 1.467 -1.756 3.393; H 2.227 -1.922 2.783; H 0.870 -1.167 2.859; O 1.306 -3.170 -1.875; H 1.901 -2.483 -2.214; H 0.687 -2.675 -1.272; O 3.209 1.439 1.681; H 2.514 1.997 2.059; H 2.716 0.805 1.104; O -2.336 -1.490 2.743; H -2.724 -1.848 1.930; H -1.524 -1.018 2.429; O 3.362 -2.107 1.446; H 2.840 -1.457 0.910; H 3.143 -2.978 1.046; O 1.597 3.447 -1.252; H 2.303 2.884 -1.602; H 1.102 2.857 -0.613; O 2.419 -4.509 0.304; H 1.630 -4.382 0.883; H 2.127 -4.106 -0.546; O 0.179 -3.741 1.756; H 0.569 -3.221 2.487; H -0.008 -3.052 1.068; O -0.540 2.597 -2.904; H -0.343 1.673 -2.580; H 0.165 3.113 -2.457; O -0.153 2.679 -5.612; H -0.302 2.660 -4.633; H -0.856 3.248 -5.956; O 2.567 0.176 5.068; H 1.966 0.925 4.928; H 2.187 -0.534 4.497; O -2.842 2.497 -1.245; H -2.104 2.690 -1.862; H -2.550 1.645 -0.828"}], "run_times": ["a search by a learned potential (OrbMol-v2, with a cheap continuum), with single points and forces by B3LYP-D4 in C-PCM water in PySCF, 3 runs (37 to 46 atoms): 1,452 to 2,313 s each on 16 vCPUs (AMD EPYC).", "relaxation of the likeliest forms by B3LYP-D4 in C-PCM water, in PySCF, 2 runs (34 to 40 atoms): 1,140 to 1,851 s each on 16 vCPUs (AMD EPYC).", "a search by a learned potential (OrbMol-v2, with a cheap continuum), with single points by B3LYP-D4 in C-PCM water in PySCF, 2 runs (3 to 12 atoms): 18 to 85 s each on 8 vCPUs (AMD EPYC).", "relaxation of the likeliest forms by B3LYP-D4 in C-PCM water, in PySCF, 2 runs (3 to 12 atoms): 17 to 85 s each on 4 vCPUs (AMD EPYC).", "vibrations by B3LYP-D4 in C-PCM water, in PySCF, 2 runs (3 to 12 atoms): 5 to 221 s each on 4 vCPUs (AMD EPYC).", "def2-TZVPD single points in PySCF, in four functionals in SMD water, and in ωB97M-V also in C-PCM and a vacuum, 2 runs (3 to 12 atoms): 11 to 171 s each on 4 vCPUs (AMD EPYC).", "def2-TZVPD single points in PySCF, in four functionals in SMD water, and in ωB97M-V also in C-PCM and a vacuum, 4 runs (28 to 31 atoms): 764 to 1,235 s each on 8 vCPUs (AMD EPYC, Intel Xeon).", "vibrations by B3LYP-D4 in C-PCM water, in PySCF, 3 runs (28 to 31 atoms): 1,009 to 1,855 s each on 16 vCPUs (AMD EPYC).", "a search of outer waters by a learned potential (OrbMol-v2, with a cheap continuum), 5 runs (48 to 73 atoms): 1,015 to 2,239 s each on 32 vCPUs (AMD EPYC).", "relaxation with outer waters by B3LYP-D4 in C-PCM water, in PySCF, 2 runs (67 to 73 atoms): 983 to 2,087 s each on 32 vCPUs (AMD EPYC, Intel Xeon).", "vibrations with outer waters by B3LYP-D4 in C-PCM water, in PySCF, 16 runs (48 to 73 atoms): 985 to 4,531 s each on 32 vCPUs (AMD EPYC, Intel Xeon).", "def2-TZVPD single points in PySCF, in three functionals in SMD water, 2 runs (67 to 73 atoms): 1,137 to 1,547 s each on 60 vCPUs (Intel Xeon).", "relaxation with outer waters by B3LYP-D4 in C-PCM water, in PySCF, 3 runs (48 atoms): 545 to 1,096 s each on 16 vCPUs (AMD EPYC).", "def2-TZVPD single points in PySCF, in three functionals in SMD water, 3 runs (48 atoms): 778 to 1,150 s each on 16 vCPUs (AMD EPYC, Intel Xeon).", "def2-TZVPD single points in PySCF, in four functionals in SMD water, and in ωB97M-V also in C-PCM and a vacuum, 4 runs (37 to 40 atoms): 1,511 to 2,182 s each on 16 vCPUs (AMD EPYC, Intel Xeon).", "vibrations by B3LYP-D4 in C-PCM water, in PySCF, 2 runs (37 atoms): 1,010 to 1,078 s each on 32 vCPUs (AMD EPYC)."]}